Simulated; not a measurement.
{"formula": "Na2YOsO6", "space_group": "P2_1/c", "property": "magnetic ground state among collinear orders", "method": {"name": "r²SCAN", "program": "dft", "known_error": "On oxides and halides that come out as metals without a U in our tests, it told rightly whether a magnet has a net moment or is an antiferromagnet in 25 of 44, and gave moments to 32 of 38 that have no magnetic order. Its competing phases and elements may have used any of our builds. Put on one zero, their energies agreed within 0.13 meV per atom in nine of ten, but about one magnetic run in fifty ended in another state."}, "notes": ["The moments are spins alone, and a site's is that within a sphere whose radius is about 0.4 of its atom's shortest bond. That holds only a third to three quarters of a 4d or 5d ion's spin.", "The values with spin–orbit coupling rest on a further run, with no atom moved and the spins started along c. All the others leave it out.", "Without a U, r²SCAN can turn an insulating oxide or halide with moments into a metal.", "The magnetic orders were compared without spin–orbit coupling, which is strong on Os, and can change which is lowest.", "r²SCAN can give a metal moments that are too large, or that the real one lacks, and can choose the wrong order."], "caution": "Some of these results are doubtful; see the notes after them.", "values": {"magnetic_order": "antiferromagnetic", "kind_of_order_is_decided_in_this_method": false, "net_moment_μB_per_formula_unit": 0.0, "site_moments_μB": {"Os": [0.3, -0.3]}, "with_spin_orbit": {"sizes_of_spin_moments_μB": {"Os": 0.26}}, "without_it_on_the_same_k_points": {"sizes_of_spin_moments_μB": {"Os": 0.31}}, "list_of_orders": [{"order": "parallel spins (0.4 μB on Os)", "energy_meV_per_magnetic_atom": 0}, {"order": "the ground state's order (spins opposed in all of the Os–Os pairs at 5.55 Å, none at 5.61 Å, all at 5.63 Å and none at 5.69 Å)", "energy_meV_per_magnetic_atom": 4.0}, {"order": "spins opposed in all of the Os–Os pairs at 5.55 Å, half at 5.61 Å, half at 5.63 Å and none at 5.69 Å", "energy_meV_per_magnetic_atom": 7.3}, {"order": "spins opposed in none of the Os–Os pairs at 5.55 Å, half at 5.61 Å, half at 5.63 Å and all at 5.69 Å", "energy_meV_per_magnetic_atom": 8.6}]}, "structure": {"cell": {"a": 5.554, "b": 5.678, "c": 9.66, "beta": 124.61}, "sites": [["Na", "4e", 0.2599, 0.0413, 0.7499], ["Y", "2a", 0, 0, 0], ["Os", "2d", 0.5, 0, 0.5], ["O", "4e", 0.1855, 0.0263, 0.2734], ["O", "4e", 0.2702, 0.6838, 0.0439], ["O", "4e", 0.3709, 0.2273, 0.049]], "relaxed_in": "r²SCAN", "starting_structure": "a calculated one from the Alexandria database"}, "ground_state": {"method": "r²SCAN", "program": "dft", "energy_above_hull_meV_per_atom": 18}, "notes_on_the_results": {"notes": ["By their coarse meshes of k-points, the list's energies can be several meV off.", "The magnetic order is undecided, since the lowest states are too close to rank with confidence. One of them has a net moment of 1.0 μB per formula unit, and the values are for another. Spins are opposed in all of the Os–Os pairs at 5.55 Å and in none at 5.60 Å. The spins form alternating (100) layers, 4.6 Å apart.", "This is the lowest state found from ten collinear starts. The list's distances and energies, per Os, are from rougher runs with fewer k-points, on the structure relaxed from parallel spins. With the two compared states relaxed and with the full k-points, this state lies 3.3 meV per Os below parallel spins. The list leaves out further states, from +8.7 up."]}}